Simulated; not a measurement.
{"material": "amorphous SiO₂/largely crystalline HfO₂ with an oxide layer of 50% In and 50% Li", "family": "dipole layers between amorphous silica and largely crystalline hafnia", "design": {"dopant": "Li", "codopant": "In", "share": 50}, "added_cations_1e14_per_cm2": {"In": 3.63, "Li": 3.63}, "method": "Learned potentials made this structure. NEP89 quenched the two films, and PET-MAD relaxed them, and then, with every mass set to 25 u, melted the middle of the stack at 5000 K, held it at 3200 K for 4.5 ps, cooled it to 1400 K in 9 ps and then to 100 K, and relaxed it. r²SCAN at 500 eV (PAW, Γ point, dipole correction) then relaxed it for up to 12 steps, towards 0.12 eV/Å. Atoms tagged 0 stayed where the potentials put them, and those tagged 2 moved as one body. The undoped stacks' and crystalline oxides' values were calculated beforehand in the DFT code, with the same PAW files. A threshold shift is the vacuum step of a blank, which is the same stack with a layer of HfO₂, less this stack's.", "check_against_measurements": "This method missed its check: for six elements, differences between mean shifts were 0.32 V off, where 0.25 was allowed and predicting no change gives 0.44. That supports a large change's direction, and not its size. The other quantities are unchecked. No measured shift was compared for In. No measured shift was compared for Li.", "limits": "There is no silicon channel, gate metal or fixed charge, and the layer was put at the interface by hand. The potentials have no explicit long-range electrostatics. PET-MAD's energies favour large dipoles more than r²SCAN's do, so it probably exaggerates differences between layers. The slab's free faces can set its gap. The melt's height is fixed by an assumed volume for each oxide, which the added thickness mostly repeats.", "note": "This is one small glass. Its step scatters from glass to glass by 0.6 to 1.2 V, depending on the layer, so only the mean of many is a prediction. A state's shares are as the DFT code divides it among the atoms, and another division would give other shares.", "zero_of_the_shifts": "The blank only adds HfO₂ to HfO₂, which should shift nothing, yet its vacuum step lies 0.26 ± 0.05 V from that of the stack with no layer, for an unknown cause. So the zero of these shifts is unsure by about that much, and those from the blank were mostly more negative than the measured ones.", "threshold_shift_of_all_cells_V": {"mean": -0.662, "standard_error": 0.074, "cells": 127, "mean_from_the_stack_with_no_layer": -0.394}, "r2SCAN": {"vacuum_step_hafnia_less_silica_eV": 0.145, "slab_gap_eV": 3.229, "highest_filled_state_shares": {"O": 0.95, "Si": 0.0, "Hf": 0.04, "In": 0.0, "Li": 0.0}, "lowest_empty_state_shares": {"O": 0.55, "Si": 0.02, "Hf": 0.1, "In": 0.31, "Li": 0.02}, "threshold_shift_V": -2.144, "largest_force_left_eV_per_angstrom": 0.093, "dopants": {"In": {"effective_coordination_number": 4.75, "oxygen_bond_angstrom": 2.118, "share_of_its_oxygens_on_Si": 0.18, "share_of_its_oxygens_on_Hf": 0.88}, "Li": {"effective_coordination_number": 3.05, "oxygen_bond_angstrom": 1.905, "share_of_its_oxygens_on_Si": 0.33, "share_of_its_oxygens_on_Hf": 0.67}}, "Si_O_Si_bridges": 46, "oxygens_on_one_Si": 4, "O_O_bonds": 0}, "HSE06_on_that_structure": {"vacuum_step_hafnia_less_silica_eV": 0.126, "slab_gap_eV": 4.303}, "structure_from_the_learned_potentials": {"cell_angstrom": [10.5, 10.5, 28.0], "elements": "O O O O Si O O Si O O O Si O O Si O O Si O O O O O O O O O O Si O Si O Si O O Si O Si O O O O Si O Si O O Si O O Si Si Si O O Si O O O O O Si Si O Si Si O Si Si Si O O O O O O O O O O O Hf Hf O Hf Hf O O O O O O O O O O O O O Hf O Hf O Hf O O O Hf O O O O Hf O O O O O Hf O Hf O Hf Hf Hf Hf Hf Hf Hf Hf O O O Hf Hf O O Hf O O O Hf O Hf O In In O O O O In Li O O Li In Li O Li", "tags": "1011110101001111001100110100100110001000100101010101011100000001010010011121111122212121112221212222221212111222111122121121111121221222222211121111111111111111", "positions_angstrom": [[1.441, 1.976, 9.904], [8.316, 8.392, 5.402], [4.146, 4.722, 12.154], [1.346, 0.386, 12.017], [1.428, 1.944, 11.567], [8.699, 4.652, 12.157], [6.318, 6.711, 5.223], [3.259, 3.886, 13.257], [1.421, 1.264, 5.477], [6.508, 0.542, 10.324], [6.534, 1.057, 5.902], [5.37, 5.598, 5.915], [4.33, 9.613, 10.237], [4.256, 5.094, 9.596], [8.579, 8.781, 11.471], [4.349, 3.525, 14.416], [9.181, 1.003, 5.543], [1.27, 0.757, 8.774], [7.886, 10.002, 12.264], [8.199, 2.061, 11.655], [0.269, 9.429, 5.678], [5.67, 9.144, 5.71], [8.061, 7.358, 12.091], [3.287, 7.474, 8.998], [2.613, 5.385, 7.518], [6.503, 5.45, 11.049], [7.86, 4.992, 8.079], [8.038, 2.604, 7.26], [4.898, 5.607, 11.059], [3.978, 0.631, 5.678], [2.709, 4.539, 6.134], [8.974, 6.138, 10.037], [3.61, 8.207, 10.425], [3.137, 3.019, 6.431], [5.168, 0.045, 7.975], [8.206, 8.943, 8.302], [1.055, 9.909, 9.615], [0.126, 0.5, 6.06], [1.202, 4.577, 5.541], [2.591, 0.856, 7.847], [2.76, 2.574, 12.297], [9.595, 8.329, 7.723], [6.825, 8.054, 5.984], [4.566, 7.177, 11.235], [2.78, 1.459, 6.346], [4.29, 1.736, 9.971], [8.992, 4.563, 5.74], [8.037, 5.915, 11.367], [10.44, 6.802, 5.749], [4.524, 1.877, 17.129], [10.389, 5.257, 6.222], [1.081, 9.493, 11.196], [3.793, 6.082, 8.358], [10.189, 8.852, 11.661], [9.435, 3.617, 9.848], [7.097, 0.866, 11.812], [3.939, 5.173, 5.246], [8.042, 10.459, 7.736], [7.034, 8.044, 7.613], [0.086, 0.824, 7.673], [4.993, 6.322, 7.315], [9.786, 8.22, 6.108], [7.77, 4.099, 6.729], [8.198, 8.876, 9.897], [9.235, 4.966, 8.948], [5.064, 0.419, 9.562], [6.305, 4.276, 6.071], [5.329, 0.082, 6.352], [9.216, 3.279, 11.439], [7.97, 1.132, 6.624], [10.423, 5.112, 7.856], [2.268, 8.413, 11.303], [4.49, 5.212, 17.052], [7.157, 7.007, 18.914], [5.774, 7.079, 22.723], [9.823, 7.065, 19.087], [7.123, 0.113, 18.755], [10.048, 8.649, 17.05], [2.114, 8.834, 17.056], [10.105, 3.617, 19.258], [8.536, 1.828, 20.961], [1.816, 8.825, 22.349], [4.403, 0.076, 21.25], [9.51, 1.934, 17.345], [9.65, 3.578, 21.25], [3.42, 0.097, 17.241], [5.814, 5.322, 20.767], [6.844, 3.594, 15.134], [4.428, 0.087, 15.23], [7.053, 5.7, 16.662], [8.216, 7.074, 22.775], [2.964, 0.076, 22.774], [3.287, 5.326, 20.962], [4.718, 3.599, 19.189], [0.523, 7.078, 22.721], [1.806, 7.065, 19.067], [5.774, 3.575, 22.725], [0.566, 8.824, 20.764], [2.964, 3.575, 22.777], [1.816, 5.325, 22.349], [8.215, 0.075, 22.773], [7.068, 8.824, 22.35], [1.905, 0.256, 18.715], [1.816, 1.823, 22.349], [7.12, 3.572, 18.334], [0.564, 5.326, 20.763], [7.164, 1.48, 16.577], [0.825, 8.861, 18.702], [4.688, 7.02, 19.115], [3.287, 1.827, 20.961], [8.538, 8.825, 20.96], [8.536, 5.327, 20.959], [8.526, 7.069, 17.487], [4.592, 8.697, 17.05], [2.13, 8.785, 14.275], [9.775, 3.447, 15.158], [8.215, 3.577, 22.777], [5.814, 1.818, 20.767], [0.878, 9.587, 15.549], [0.564, 1.817, 20.765], [5.539, 5.167, 15.37], [9.574, 0.004, 15.322], [7.067, 1.824, 22.351], [6.009, 8.828, 18.593], [5.918, 5.27, 18.651], [8.323, 3.521, 16.575], [0.563, 1.894, 18.599], [0.588, 5.355, 18.594], [4.401, 3.577, 21.253], [5.976, 1.829, 18.559], [2.964, 7.075, 22.775], [5.815, 8.823, 20.767], [9.856, 10.468, 18.995], [9.653, 0.076, 21.248], [7.067, 5.325, 22.351], [3.287, 8.826, 20.96], [0.524, 3.578, 22.719], [4.402, 7.078, 21.25], [5.774, 0.077, 22.723], [0.523, 0.076, 22.721], [1.992, 4.573, 13.89], [8.608, 0.03, 17.203], [5.016, 6.823, 14.499], [9.652, 7.076, 21.248], [5.966, 1.289, 12.877], [5.662, 1.749, 15.023], [3.239, 7.007, 17.549], [1.612, 3.425, 17.699], [1.598, 5.902, 16.804], [4.624, 0.017, 19.025], [1.762, 0.734, 16.101], [4.132, 8.636, 14.741], [3.543, 3.468, 17.705], [0.142, 2.784, 12.065], [9.533, 5.241, 17.2], [3.414, 3.136, 9.369], [1.042, 4.278, 15.687], [9.922, 1.688, 14.667], [7.439, 8.764, 17.039], [4.438, 1.71, 11.834]]}, "structure_after_r2SCAN": {"cell_angstrom": [10.5, 10.5, 28.0], "elements": "O O O O Si O O Si O O O Si O O Si O O Si O O O O O O O O O O Si O Si O Si O O Si O Si O O O O Si O Si O O Si O O Si Si Si O O Si O O O O O Si Si O Si Si O Si Si Si O O O O O O O O O O O Hf Hf O Hf Hf O O O O O O O O O O O O O Hf O Hf O Hf O O O Hf O O O O Hf O O O O O Hf O Hf O Hf Hf Hf Hf Hf Hf Hf Hf O O O Hf Hf O O Hf O O O Hf O Hf O In In O O O O In Li O O Li In Li O Li", "tags": "1011110101001111001100110100100110001000100101010101011100000001010010011121111122212121112221212222221212111222111122121121111121221222222211121111111111111111", "positions_angstrom": [[1.383, 1.978, 9.87], [8.316, 8.392, 5.402], [4.189, 4.679, 12.073], [1.374, 0.368, 11.977], [1.354, 1.922, 11.521], [8.73, 4.699, 12.152], [6.318, 6.711, 5.223], [3.184, 3.887, 13.105], [1.421, 1.264, 5.477], [6.55, 0.536, 10.217], [6.534, 1.057, 5.902], [5.37, 5.598, 5.915], [4.348, 9.619, 10.242], [4.284, 5.111, 9.583], [8.591, 8.806, 11.458], [4.172, 3.406, 14.288], [9.181, 1.003, 5.543], [1.27, 0.757, 8.774], [7.915, 10.058, 12.194], [8.074, 2.147, 11.604], [0.269, 9.429, 5.678], [5.67, 9.144, 5.71], [8.082, 7.386, 12.09], [3.308, 7.492, 8.96], [2.613, 5.385, 7.518], [6.541, 5.482, 11.024], [7.86, 4.992, 8.079], [8.038, 2.604, 7.26], [4.94, 5.626, 11.039], [3.978, 0.631, 5.678], [2.709, 4.539, 6.134], [8.997, 6.161, 10.015], [3.629, 8.209, 10.389], [3.137, 3.019, 6.431], [5.168, 0.045, 7.975], [8.206, 8.943, 8.302], [1.056, 9.902, 9.598], [0.126, 0.5, 6.06], [1.202, 4.577, 5.541], [2.591, 0.856, 7.847], [2.704, 2.6, 12.131], [9.595, 8.329, 7.723], [6.825, 8.054, 5.984], [4.585, 7.188, 11.204], [2.78, 1.459, 6.346], [4.272, 1.71, 9.973], [8.992, 4.563, 5.74], [8.071, 5.95, 11.351], [10.44, 6.802, 5.749], [4.413, 1.687, 16.793], [10.389, 5.257, 6.222], [1.099, 9.469, 11.178], [3.793, 6.082, 8.358], [10.199, 8.849, 11.64], [9.406, 3.63, 9.851], [7.07, 0.878, 11.726], [3.939, 5.173, 5.246], [8.042, 10.459, 7.736], [7.034, 8.044, 7.613], [0.086, 0.824, 7.673], [4.993, 6.322, 7.315], [9.786, 8.22, 6.108], [7.77, 4.099, 6.729], [8.202, 8.858, 9.888], [9.235, 4.966, 8.948], [5.073, 0.422, 9.548], [6.305, 4.276, 6.071], [5.329, 0.082, 6.352], [9.167, 3.292, 11.446], [7.97, 1.132, 6.624], [10.423, 5.112, 7.856], [2.273, 8.379, 11.234], [4.42, 5.044, 16.753], [7.064, 6.808, 18.583], [5.669, 6.879, 22.382], [9.726, 6.856, 18.753], [7.004, -0.083, 18.436], [9.964, 8.389, 16.718], [2.022, 8.656, 16.725], [9.976, 3.423, 18.9], [8.431, 1.628, 20.619], [1.711, 8.625, 22.008], [4.298, -0.124, 20.909], [9.455, 1.729, 16.946], [9.545, 3.378, 20.909], [3.299, -0.092, 16.918], [5.709, 5.123, 20.426], [6.736, 3.413, 14.816], [4.253, -0.089, 14.888], [6.999, 5.496, 16.342], [8.11, 6.874, 22.434], [2.859, -0.124, 22.432], [3.182, 5.126, 20.62], [4.623, 3.395, 18.84], [0.418, 6.878, 22.38], [1.714, 6.88, 18.758], [5.669, 3.375, 22.384], [0.461, 8.624, 20.423], [2.859, 3.375, 22.436], [1.71, 5.125, 22.008], [8.11, -0.125, 22.432], [6.963, 8.625, 22.009], [1.8, 0.076, 18.382], [1.711, 1.624, 22.008], [7.041, 3.374, 18.001], [0.459, 5.126, 20.422], [7.068, 1.303, 16.28], [0.723, 8.654, 18.374], [4.596, 6.836, 18.784], [3.182, 1.627, 20.62], [8.433, 8.625, 20.619], [8.43, 5.127, 20.618], [8.439, 6.872, 17.161], [4.496, 8.516, 16.712], [2.019, 8.581, 13.942], [9.709, 3.245, 14.822], [8.11, 3.377, 22.436], [5.709, 1.618, 20.426], [0.741, 9.335, 15.224], [0.459, 1.617, 20.424], [5.474, 5.015, 15.086], [9.448, -0.24, 15.035], [6.962, 1.624, 22.01], [5.913, 8.63, 18.268], [5.844, 5.064, 18.339], [8.228, 3.327, 16.218], [0.463, 1.713, 18.265], [0.503, 5.156, 18.276], [4.296, 3.377, 20.912], [5.871, 1.644, 18.246], [2.859, 6.875, 22.434], [5.71, 8.624, 20.426], [9.75, 10.271, 18.634], [9.548, -0.123, 20.907], [6.962, 5.126, 22.01], [3.182, 8.626, 20.619], [0.419, 3.378, 22.378], [4.297, 6.878, 20.909], [5.669, -0.123, 22.382], [0.418, -0.124, 22.38], [1.91, 4.66, 13.607], [8.484, -0.175, 16.882], [4.987, 6.673, 14.197], [9.547, 6.876, 20.907], [5.858, 1.188, 12.723], [5.517, 1.585, 14.81], [3.159, 6.826, 17.249], [1.506, 3.256, 17.375], [1.528, 5.76, 16.502], [4.504, -0.177, 18.669], [1.53, 0.549, 15.785], [4.011, 8.432, 14.456], [3.446, 3.312, 17.323], [0.074, 2.733, 12.021], [9.485, 5.062, 16.82], [3.426, 3.214, 9.678], [0.872, 4.239, 15.35], [10.283, 1.456, 15.15], [7.342, 8.565, 16.723], [4.258, 1.484, 11.844]]}, "run_times": ["melt and quench of 2 cells with the learned potential PET-MAD, 64 runs (160 atoms): 4,083 to 8,524 s each on 4 vCPUs (AMD EPYC).", "r²SCAN relaxation, 127 runs (160 atoms): 105 to 904 s each on 16 vCPUs (AMD EPYC, Intel Xeon).", "HSE06 single point, 4 runs (160 atoms): 442 to 1,433 s each on 16 vCPUs (AMD EPYC, Intel Xeon)."]}